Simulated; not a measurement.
{"formula": "Li3Nd2SmTe6", "space_group": "C2/m", "property": "Bader charges", "method": {"name": "r²SCAN+rVV10, with Bader's analysis of the density", "program": "our DFT code", "known_error": "In our tests on ten compounds of lanthanides with 4f in the core, our DFT code's charge on the lanthanide was 0.03 to 0.08 e higher than VASP's, and no other element's differed by more."}, "notes": ["A Bader charge is not an oxidation state: in a salt it's usually smaller, and in an alloy it also counts how the atoms share the space.", "Our own script averages the atoms' charges, and gives any maximum of the density on a bond between two like atoms of a non-metal or metalloid to those atoms.", "The values leave out spin–orbit coupling.", "The remaining notes are on the crystal's structure and ground state.", "Nd and Sm are calculated as trivalent, with their 4f electrons held in the core, so those moments and levels are left out. Their PAW files are pslibrary's, regenerated with an added f projector that was set by agreement with VASP.", "Sm's empty 4f level may really lie below the conduction band, and narrow the gap.", "Without spin–orbit coupling, a narrow gap in r²SCAN+rVV10 of a compound of Sb, Te, Hg or Tl can be too wide as well as too narrow.", "With spin–orbit coupling a gap in r²SCAN+rVV10 is usually too narrow, so it needn't be nearer the real one than the gap without.", "The ground state's values with spin–orbit coupling are our DFT code's without it, plus the changes that VASP finds in r²SCAN, since our DFT code can't add it with our PAW files that hold 4f electrons in the core."], "caution": "The crystal's structure or ground state is in some doubt; see the notes after the results.", "structure": {"cell": {"a": 7.661, "b": 13.268, "c": 7.5, "beta": 109.85}, "sites": [["Li", "2a", 0, 0, 0], ["Li", "4g", 0, 0.3334, 0], ["Nd", "4h", 0, 0.1667, 0.5], ["Sm", "2d", 0, 0.5, 0.5], ["Te", "4i", 0.2565, 0, 0.7607], ["Te", "8j", 0.2479, 0.1651, 0.2387]], "relaxed_in": "r²SCAN+rVV10", "starting_structure": "a calculated one from the Alexandria database"}, "values": {"mean_charges_e": {"Li": 0.91, "Nd": 1.76, "Sm": 1.76, "Te": -1.33}, "mean_basin_volumes_Å3": {"Li": 4.3, "Nd": 21.1, "Sm": 19.8, "Te": 47.3}}, "ground_state": {"method": "r²SCAN+rVV10", "program": "our DFT code", "energy_above_hull_meV_per_atom": 3, "magnetic_order_without_4f_moments": "none"}, "notes_on_the_results": {"notes": ["The remaining notes are on the crystal's structure and ground state.", "The ground state's band edges weren't searched for again with spin–orbit coupling, so its gap with that may be too wide."]}, "run_times": {"this_property": ["Our DFT code, r²SCAN+rVV10 single point with Bader charges (12 atoms, 5×5×5 k-mesh): 20 s on 16 vCPUs (Intel Xeon)."]}}